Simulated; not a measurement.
{"series": "Ions by the loss of F from WF4X, in the gas", "what_changes": "the ligand X", "about": "These values are gathered from the members' own records, and the series may have further members that aren't given here. A pair of members is compared in the methods that have both. The methods disagree on it if two put it in opposite orders, each by more than any stated margin, and it's otherwise too close to tell if one is within that margin. Signs are counted likewise. A percentage is null where the mean size is within the margin. Agreement between methods doesn't show that they're right.", "quantities": [{"quantity": "the threshold at 0 K of dissociative attachment, with the electron on what is lost, in eV", "methods_and_checks": ["A threshold is the least energy that an electron has to bring for the parts at rest, with no barrier or resonance calculated, and a negative one means that the step gives out energy. Single points in PySCF, in a triple-zeta basis with diffuse functions (quadruple zeta for CCSD(T)), on ωB97X-D3(BJ) structures, with a shared spin–orbit shift and, unless the value is vertical, zero-point energy. A member may never have been made. Each ion has the lowest form that any start reached. Other isomers weren't searched for, and may lie lower. Thresholds of attachment aren't checked against measurements."], "members": [{"member": "e⁻ + WHF4 → WHF3 + F⁻ (X = H)", "ωB97M-V": 1.55, "PBE0-D3(BJ)": 1.6, "r²SCAN-D4": 1.84, "B2GP-PLYP-D3(BJ)": 1.57, "CCSD(T)": 1.54}, {"member": "e⁻ + WF5 → WF4 + F⁻ (X = F)", "ωB97M-V": 1.25, "PBE0-D3(BJ)": 1.47, "r²SCAN-D4": 1.59, "B2GP-PLYP-D3(BJ)": 1.29, "CCSD(T)": 1.2}, {"member": "e⁻ + WF4Cl → WF3Cl + F⁻ (X = Cl)", "note": "The triplet of WF3Cl lies too close to its singlet to be sure of its spin.", "ωB97M-V": 1.45, "PBE0-D3(BJ)": 1.66, "r²SCAN-D4": 1.75, "B2GP-PLYP-D3(BJ)": 1.49, "CCSD(T)": 1.41}, {"member": "e⁻ + WF4(NH2) → WF3(NH2) + F⁻ (X = NH2, amido)", "ωB97M-V": 1.92, "PBE0-D3(BJ)": 2.14, "r²SCAN-D4": 2.24, "B2GP-PLYP-D3(BJ)": 1.94, "CCSD(T)": 1.84}, {"member": "e⁻ + WF4(OH) → WF3(OH) + F⁻ (X = OH, hydroxo)", "ωB97M-V": 1.44, "PBE0-D3(BJ)": 1.65, "r²SCAN-D4": 1.79, "B2GP-PLYP-D3(BJ)": 1.47, "CCSD(T)": 1.41}], "agreement": {"margin": 0.05, "all methods": {"on_each_member's_sign": {"agree": 5, "disagree": 0}, "on_each_pair's_order": {"agree": 7, "disagree": 1, "too_close_to_tell": 2}}, "PBE0-D3(BJ) against ωB97M-V": {"on_each_member's_sign": {"agree": 5, "disagree": 0}, "on_each_pair's_order": {"agree": 7, "disagree": 1, "too_close_to_tell": 2}, "mean_difference": 0.182, "mean_absolute_difference_as_percent_of_the_mean_size": 12.0, "mean_absolute_difference_in_changes_between_members_as_percent_of_their_mean_size": 24.1}, "r²SCAN-D4 against ωB97M-V": {"on_each_member's_sign": {"agree": 5, "disagree": 0}, "on_each_pair's_order": {"agree": 8, "disagree": 0, "too_close_to_tell": 2}, "mean_difference": 0.32, "mean_absolute_difference_as_percent_of_the_mean_size": 21.0, "mean_absolute_difference_in_changes_between_members_as_percent_of_their_mean_size": 11.0}, "B2GP-PLYP-D3(BJ) against ωB97M-V": {"on_each_member's_sign": {"agree": 5, "disagree": 0}, "on_each_pair's_order": {"agree": 9, "disagree": 0, "too_close_to_tell": 1}, "mean_difference": 0.03, "mean_absolute_difference_as_percent_of_the_mean_size": 2.0, "mean_absolute_difference_in_changes_between_members_as_percent_of_their_mean_size": 4.1}, "CCSD(T) against ωB97M-V": {"on_each_member's_sign": {"agree": 5, "disagree": 0}, "on_each_pair's_order": {"agree": 9, "disagree": 0, "too_close_to_tell": 1}, "mean_difference": -0.042, "mean_absolute_difference_as_percent_of_the_mean_size": 2.8, "mean_absolute_difference_in_changes_between_members_as_percent_of_their_mean_size": 11.0}}}, {"quantity": "the threshold at 0 K of dissociative ionisation, in eV", "methods_and_checks": ["A threshold is the least energy that an electron has to bring for the parts at rest, with no barrier or resonance calculated, and a negative one means that the step gives out energy. Single points in PySCF, in a triple-zeta basis with diffuse functions (quadruple zeta for CCSD(T)), on ωB97X-D3(BJ) structures, with a shared spin–orbit shift and, unless the value is vertical, zero-point energy. A member may never have been made. Each ion has the lowest form that any start reached. Other isomers weren't searched for, and may lie lower. The check that follows covers only the members that are marked as within it. On 16 measured thresholds of dissociative ionisation (of halomethanes, three hydrides and three carbonyls), ωB97M-V is off by a mean of 0.25 eV (2.1%), which passes the limit of 3% that was set beforehand, as do its trends."], "members": [{"member": "e⁻ + WHF4 → WHF3⁺ + F + 2 e⁻ (X = H)", "ωB97M-V": 13.55, "PBE0-D3(BJ)": 13.43, "r²SCAN-D4": 13.58, "B2GP-PLYP-D3(BJ)": 13.51, "CCSD(T)": 13.54}, {"member": "e⁻ + WF5 → WF4⁺ + F + 2 e⁻ (X = F)", "ωB97M-V": 13.65, "PBE0-D3(BJ)": 13.5, "r²SCAN-D4": 13.57, "B2GP-PLYP-D3(BJ)": 13.6, "CCSD(T)": 13.64}, {"member": "e⁻ + WF4Cl → WF3Cl⁺ + F + 2 e⁻ (X = Cl)", "ωB97M-V": 13.41, "PBE0-D3(BJ)": 13.25, "r²SCAN-D4": 13.35, "B2GP-PLYP-D3(BJ)": 13.34, "CCSD(T)": 13.39}, {"member": "e⁻ + WF4(NH2) → WF3(NH2)⁺ + F + 2 e⁻ (X = NH2, amido)", "ωB97M-V": 13.08, "PBE0-D3(BJ)": 12.91, "r²SCAN-D4": 13.07, "B2GP-PLYP-D3(BJ)": 13.02, "CCSD(T)": 13.08}, {"member": "e⁻ + WF4(OH) → WF3(OH)⁺ + F + 2 e⁻ (X = OH, hydroxo)", "ωB97M-V": 13.14, "PBE0-D3(BJ)": 12.99, "r²SCAN-D4": 13.09, "B2GP-PLYP-D3(BJ)": 13.08, "CCSD(T)": 13.16}], "agreement": {"margin": 0.05, "all methods": {"on_each_member's_sign": {"agree": 5, "disagree": 0}, "on_each_pair's_order": {"agree": 8, "disagree": 0, "too_close_to_tell": 2}}, "PBE0-D3(BJ) against ωB97M-V": {"on_each_member's_sign": {"agree": 5, "disagree": 0}, "on_each_pair's_order": {"agree": 10, "disagree": 0}, "mean_difference": -0.15, "mean_absolute_difference_as_percent_of_the_mean_size": 1.1, "mean_absolute_difference_in_changes_between_members_as_percent_of_their_mean_size": 7.1}, "r²SCAN-D4 against ωB97M-V": {"on_each_member's_sign": {"agree": 5, "disagree": 0}, "on_each_pair's_order": {"agree": 8, "disagree": 0, "too_close_to_tell": 2}, "mean_difference": -0.034, "mean_absolute_difference_as_percent_of_the_mean_size": 0.3, "mean_absolute_difference_in_changes_between_members_as_percent_of_their_mean_size": 17.4}, "B2GP-PLYP-D3(BJ) against ωB97M-V": {"on_each_member's_sign": {"agree": 5, "disagree": 0}, "on_each_pair's_order": {"agree": 10, "disagree": 0}, "mean_difference": -0.056, "mean_absolute_difference_as_percent_of_the_mean_size": 0.4, "mean_absolute_difference_in_changes_between_members_as_percent_of_their_mean_size": 4.5}, "CCSD(T) against ωB97M-V": {"on_each_member's_sign": {"agree": 5, "disagree": 0}, "on_each_pair's_order": {"agree": 10, "disagree": 0}, "mean_difference": -0.004, "mean_absolute_difference_as_percent_of_the_mean_size": 0.1, "mean_absolute_difference_in_changes_between_members_as_percent_of_their_mean_size": 5.8}}}, {"quantity": "the threshold at 0 K of dissociative attachment, with the electron on what remains, in eV", "methods_and_checks": ["A threshold is the least energy that an electron has to bring for the parts at rest, with no barrier or resonance calculated, and a negative one means that the step gives out energy. Single points in PySCF, in a triple-zeta basis with diffuse functions (quadruple zeta for CCSD(T)), on ωB97X-D3(BJ) structures, with a shared spin–orbit shift and, unless the value is vertical, zero-point energy. A member may never have been made. Each ion has the lowest form that any start reached. Other isomers weren't searched for, and may lie lower. Thresholds of attachment aren't checked against measurements."], "members": [{"member": "e⁻ + WHF4 → WHF3⁻ + F (X = H)", "note": "The methods disagree on the spin of WHF3⁻: the quartet is lower in PBE0-D3(BJ), by up to 0.02 eV. The relaxed WHF3⁻ is taken as the doublet in every method.", "ωB97M-V": 3.4, "PBE0-D3(BJ)": 3.55, "r²SCAN-D4": 3.84, "B2GP-PLYP-D3(BJ)": 3.48, "CCSD(T)": 3.34}, {"member": "e⁻ + WF5 → WF4⁻ + F (X = F)", "ωB97M-V": 2.55, "PBE0-D3(BJ)": 2.71, "r²SCAN-D4": 2.96, "B2GP-PLYP-D3(BJ)": 2.65, "CCSD(T)": 2.49}, {"member": "e⁻ + WF4Cl → WF3Cl⁻ + F (X = Cl)", "ωB97M-V": 2.4, "PBE0-D3(BJ)": 2.6, "r²SCAN-D4": 2.91, "B2GP-PLYP-D3(BJ)": 2.52, "CCSD(T)": 2.35}, {"member": "e⁻ + WF4(NH2) → WF3(NH2)⁻ + F (X = NH2, amido)", "ωB97M-V": 3.82, "PBE0-D3(BJ)": 3.99, "r²SCAN-D4": 4.29, "B2GP-PLYP-D3(BJ)": 3.94, "CCSD(T)": 3.77}, {"member": "e⁻ + WF4(OH) → WF3(OH)⁻ + F (X = OH, hydroxo)", "ωB97M-V": 3.23, "PBE0-D3(BJ)": 3.4, "r²SCAN-D4": 3.7, "B2GP-PLYP-D3(BJ)": 3.32, "CCSD(T)": 3.16}], "agreement": {"margin": 0.05, "all methods": {"on_each_member's_sign": {"agree": 5, "disagree": 0}, "on_each_pair's_order": {"agree": 9, "disagree": 0, "too_close_to_tell": 1}}, "PBE0-D3(BJ) against ωB97M-V": {"on_each_member's_sign": {"agree": 5, "disagree": 0}, "on_each_pair's_order": {"agree": 10, "disagree": 0}, "mean_difference": 0.17, "mean_absolute_difference_as_percent_of_the_mean_size": 5.5, "mean_absolute_difference_in_changes_between_members_as_percent_of_their_mean_size": 3.0}, "r²SCAN-D4 against ωB97M-V": {"on_each_member's_sign": {"agree": 5, "disagree": 0}, "on_each_pair's_order": {"agree": 9, "disagree": 0, "too_close_to_tell": 1}, "mean_difference": 0.46, "mean_absolute_difference_as_percent_of_the_mean_size": 14.9, "mean_absolute_difference_in_changes_between_members_as_percent_of_their_mean_size": 6.2}, "B2GP-PLYP-D3(BJ) against ωB97M-V": {"on_each_member's_sign": {"agree": 5, "disagree": 0}, "on_each_pair's_order": {"agree": 10, "disagree": 0}, "mean_difference": 0.102, "mean_absolute_difference_as_percent_of_the_mean_size": 3.3, "mean_absolute_difference_in_changes_between_members_as_percent_of_their_mean_size": 3.0}, "CCSD(T) against ωB97M-V": {"on_each_member's_sign": {"agree": 5, "disagree": 0}, "on_each_pair's_order": {"agree": 10, "disagree": 0}, "mean_difference": -0.058, "mean_absolute_difference_as_percent_of_the_mean_size": 1.9, "mean_absolute_difference_in_changes_between_members_as_percent_of_their_mean_size": 1.4}}}]}